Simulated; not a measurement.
{"formula": "CuPt2S4", "space_group": "P2/m", "property": "point defect", "of": {"defect": "F on S's site", "site": ["S", "2m", 0.2468, 0, 0.755]}, "method": {"name": "r²SCAN supercell at one k-point, searched from several starting structures in PBEsol, corrected for its size, and set against HSE06's band edges", "program": "VASP 6.6.1, with our DFT code for the band edges and the permittivity, and pydefect 0.10.1 for the correction", "known_error": "Twenty donors' levels were 0.15 eV from measured ones on average, but the seven deeper than 0.1 eV were 0.4 off and the worst 1.4; formation energies were 0.5 eV off for Schottky and Frenkel pairs, nearly all in halides, and a like calculation of neutral oxygen vacancies was 0.8 eV off."}, "notes": ["This method can miss carriers that trap themselves on low-spin Co in its oxides, so it may miss one on Pt here, and a shallow level may in truth be deep.", "F₂ is taken as no richer than at 1000 K and 1 bar, and all else is at 0 K.", "Only the nearest neighbours are listed, so longer bonds may be left out.", "The remaining notes are on the crystal's structure and ground state.", "r²SCAN puts Cu's and Ag's filled d levels too high, so such a compound's gap is typically 0.6 to 1.1 eV too narrow, and can close."], "caution": "Some of these results are doubtful; see the notes after them.", "structure": {"cell": {"a": 6.23, "b": 6.931, "c": 6.417, "beta": 115.22}, "sites": [["Cu", "2m", 0.1612, 0, 0.3577], ["Pt", "1b", 0, 0.5, 0], ["Pt", "1h", 0.5, 0.5, 0.5], ["Pt", "2j", 0.5, 0.2484, 0], ["S", "2m", 0.2468, 0, 0.755], ["S", "2n", 0.2366, 0.5, 0.783], ["S", "4o", 0.2834, 0.2676, 0.2308]], "relaxed_in": "r²SCAN", "starting_structure": "a calculated one from the Materials Project"}, "values": {"host_band_gap_eV": 0.9, "stable_charges": [1, 0], "transition_levels": [{"charges": "+1/0", "above_valence_band_eV": 0.89, "below_conduction_band_eV": 0.01, "kind": "shallow donor"}], "formation_energy_with_fermi_level_at_valence_band_top_eV": {"+1": 0.57, "0": 1.47}, "formation_energy_with_fermi_level_in_mid_gap_eV": 1.03, "growth_for_these_energies": {"favours_the_defect": "most", "chemical_potentials_from_elements_at_0_K_eV": {"F": -2.56, "S": -0.26}, "in_equilibrium_with": ["solid PtS from the Materials Project", "solid CuF₂ from the Materials Project"]}}, "ground_state": {"method": "r²SCAN", "program": "our DFT code", "energy_above_hull_meV_per_atom": 0, "magnetic_order": "none"}, "notes_on_the_results": {"notes": ["Charges from +1 to −3 were calculated, in a supercell of 56 atoms whose images lie 9.7 Å apart. There, at one mean-value k-point, away from Γ, VASP relaxed 22 defect structures with PBEsol, and then, with r²SCAN, the best at each charge that the defect held. A relaxation stops, often at its first step in the second functional, once it is predicted to gain under 4 meV more in the first or 8 meV in the second, and that gain is counted. One that runs out of steps may have up to 50 meV left. The size correction (after Kumagai and Oba) uses a static permittivity of 14 to 25 by axis. Of three sites it is on the one that is lowest at a charge of +1, by 0.25 and 0.90 eV in PBEsol. Its other charges were started only there, and on another site its levels may differ.", "Aligned by the mean electrostatic potential, HSE06's valence-band top lies 0.53 eV below r²SCAN's, and its conduction-band bottom 0.11 eV above r²SCAN's, whose gap is 0.26 eV with the supercell's settings. These values leave out spin–orbit coupling, which widens the ground state's gap by 0.07 eV. Unless it is said below, a deep level stays put while those edges move, so its depth changes by that edge's shift.", "The level (+1/0) is shallow: no deeper state of its electron was found by a search that began in PBEsol, and a hydrogen-like model with a calculated band mass of 0.3 free-electron masses binds it by roughly 0.013 eV.", "At a charge of +1, it has 2 Pt at 2.16 Å, where S had 2 Cu at 2.33 to 2.37 Å and 2 Pt at 2.41 Å (of which 2 Cu are now 3.07 to 3.43 Å away), and lies 0.4 Å off the site.", "With the Fermi level at the valence-band top, the formation energy is 2.37 eV at a charge of −1, 3.63 eV at −2 and 5.15 eV at −3. By these runs those charges are never stable, and in a larger cell the defect may not keep them."]}, "run_times": {"this_property": ["Our DFT code, r²SCAN single point (14 atoms, 40 k-points): 9 s on 4 vCPUs (AMD EPYC).", "Our DFT code, HSE06 single point with band energies (14 atoms, 72 k-points, bands at 6 k-points): 4.0 min on 16 vCPUs (AMD EPYC).", "Our DFT code, HSE06 single point (14 atoms, 72 k-points): 3.0 min on 16 vCPUs (AMD EPYC).", "Our DFT code, r²SCAN single point with band energies (14 atoms, 90 k-points, bands at 4 k-points): 18 s on 4 vCPUs (AMD EPYC).", "Our DFT code, r²SCAN DFPT Γ-point phonons, permittivity and Born charges with their ground state (14 atoms, 168 k-points, further k-points of its own for the field's response): 4.8 min on 16 vCPUs (AMD EPYC).", "pydefect, finite-size charge corrections, 24 runs: 1 to 4 s each on 4 vCPUs, summing to 54 s.", "Its runs, timed or not, include those on the perfect crystal, and any on an element, but not those behind its hull of competing phases."]}}